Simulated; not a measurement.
{"material": "amorphous Y₀.₆Nb₀.₄O₁.₉ on GaAs", "family": "amorphous insulators on silicon, germanium and other cubic channels", "design": {"channel": "GaAs", "host": "Y", "guest": "Nb", "share": 0.4, "nitrogen": 0}, "what": "one periodic stack of amorphous Y₀.₆Nb₀.₄O₁.₉ and GaAs(001), with two interfaces", "formula": "Ga48Nb17Y25As40O92", "method": "A stack is periodic, with two abrupt interfaces on GaAs(001), and has no native oxide, interlayer, hydrogen or fixed charge. Both of the channel's faces end in Ga. The insulator has just enough extra anions to take the electrons of the faces' cut bonds. The insulator was melted and quenched between the faces by the learned potential PET-MAD, with every mass set to 25 u, under restraints that keep the channel whole, its back bonds free of anions, the anions apart and the film unpolarised. Then r²SCAN relaxed it for up to about eight steps at one k-point, with the channel's inner planes held, and lined up the two sides by the potentials at their atoms. The insulator's edges are medians over 6 cells of the glass alone, which PET-MAD quenched and r²SCAN relaxed. They are from PBE0 with 1/ε∞ of exact exchange, in one snapshot of PET-MAD's zero-point and 300 K vibrations. The channel's edges are HSE06's at r²SCAN's lattice, with the valence edge raised as spin–orbit coupling raises r²SCAN's. The code is our DFT code, but for the channel's lattice and spin–orbit shift and the glass's ε∞, which are VASP's.", "check_against_measurements": {"summary": "This method failed its check, against internal photoemission from one group on 12 channels and photoemission from seven groups on silicon. Between channels, a change in the insulator's conduction edge over the channel's valence edge was 0.68 eV off (root mean square), where 0.5 was allowed and predicting no change gives 0.70. A change of insulator was 0.69 eV off for electrons, against 0.64, and 0.87 for holes, against 0.92. Without silica, both were about twice as far off as predicting no change. Against internal photoemission, the conduction edges of insulators other than silica lay 0.5 eV too low on silicon, on average, and 0.5 eV too high on germanium. Barriers for holes were 0.7 eV too high on average, and Al₂O₃'s and HfO₂'s on silicon 0.9 to 2.3 eV too high. Nine of the alloy channels weren't compared, SiGe among them. The channel's gap, which the barrier for electrons subtracts, is unchecked, as are the density, the permittivity and the bonds.", "properties": {}}, "caveats": ["The potential feels no long-range field, and it sets where the ions near the interface end up, and so the interface's dipole. Melting eight pairs again in r²SCAN moved their mean barriers by up to 0.7 eV, and the standard errors leave that out.", "A stack has a gap if r²SCAN gives it over 0.3 eV at its one k-point. The others are averaged in, and the mean is unsound if they are the majority.", "By our own rule, a cell is partly crystallised if its cations' strongest Bragg peak is over half a perfect crystal's. Glassy ones have 0.15 to 0.4 of it, and some lie between.", "The hybrid's gaps of these glasses can miss those of real films by about 2 eV either way. Silica's is 9.9 eV against a measured 8.9 (Afanas'ev and Stesmans, 2000)."], "this_stack": {"electron_barrier_ev": 1.274, "hole_barrier_ev": 3.181, "r2scan_gap_at_one_k_point_ev": 1.787}, "mean_of_all_stacks": {"electron_barrier_ev": 1.422, "hole_barrier_ev": 3.033, "percent_with_a_gap": 100.0}, "partly_crystallised": false, "strongest_bragg_peak_of_the_cations": 0.394, "mean_atom_of_the_channel_faces": {"bonds_to_insulator_anions": 2.062, "bonds_to_insulator_cations": 0.0, "bonds_along_the_face": 0.0, "share_with_under_four_bonds": 0.0}, "largest_force_left_ev_angstrom": 0.056, "quench_ps": 14.1, "structure_from_learned_potential": {"lattice_angstrom": [[11.336, 0.0, 0.0], [0.0, 11.336, 0.0], [0.0, 0.0, 31.367]], "sites_fractional": [["Ga", 0.0204, 0.0195, 0.4465], ["Ga", 0.2506, 0.2431, 0.4494], ["Ga", 0.9737, 0.4716, 0.4568], ["Ga", 0.2817, 0.765, 0.4568], ["Ga", 0.4903, 0.9729, 0.4662], ["Ga", 0.7644, 0.2677, 0.4535], ["Ga", 0.5147, 0.51, 0.4525], ["Ga", 0.7345, 0.7275, 0.4515], ["As", 0.1263, 0.3804, 0.4094], ["As", 0.3882, 0.1164, 0.412], ["As", 0.1343, 0.87, 0.4095], ["As", 0.3777, 0.6249, 0.4083], ["As", 0.6268, 0.3743, 0.4075], ["As", 0.8719, 0.1277, 0.4072], ["As", 0.6247, 0.8775, 0.4116], ["As", 0.8774, 0.6181, 0.409], ["Ga", 0.0023, 0.2527, 0.3623], ["Ga", 0.2545, 0.0013, 0.3634], ["Ga", 0.0021, 0.7479, 0.3634], ["Ga", 0.25, 0.5041, 0.3625], ["Ga", 0.5014, 0.2468, 0.3632], ["Ga", 0.7467, 0.9991, 0.3629], ["Ga", 0.5018, 0.7527, 0.3632], ["Ga", 0.7505, 0.4999, 0.3616], ["As", 0.125, 0.125, 0.3162], ["As", 0.375, 0.375, 0.3162], ["As", 0.125, 0.625, 0.3162], ["As", 0.375, 0.875, 0.3162], ["As", 0.625, 0.125, 0.3162], ["As", 0.875, 0.375, 0.3162], ["As", 0.625, 0.625, 0.3162], ["As", 0.875, 0.875, 0.3162], ["Ga", 0.0, 0.0, 0.2711], ["Ga", 0.25, 0.25, 0.2711], ["Ga", 0.0, 0.5, 0.2711], ["Ga", 0.25, 0.75, 0.2711], ["Ga", 0.5, 0.0, 0.2711], ["Ga", 0.75, 0.25, 0.2711], ["Ga", 0.5, 0.5, 0.2711], ["Ga", 0.75, 0.75, 0.2711], ["As", 0.125, 0.375, 0.2259], ["As", 0.375, 0.125, 0.2259], ["As", 0.125, 0.875, 0.2259], ["As", 0.375, 0.625, 0.2259], ["As", 0.625, 0.375, 0.2259], ["As", 0.875, 0.125, 0.2259], ["As", 0.625, 0.875, 0.2259], ["As", 0.875, 0.625, 0.2259], ["Ga", 0.0, 0.25, 0.1807], ["Ga", 0.25, 0.0, 0.1807], ["Ga", 0.0, 0.75, 0.1807], ["Ga", 0.25, 0.5, 0.1807], ["Ga", 0.5, 0.25, 0.1807], ["Ga", 0.75, 0.0, 0.1807], ["Ga", 0.5, 0.75, 0.1807], ["Ga", 0.75, 0.5, 0.1807], ["As", 0.125, 0.125, 0.1355], ["As", 0.375, 0.375, 0.1355], ["As", 0.125, 0.625, 0.1355], ["As", 0.375, 0.875, 0.1355], ["As", 0.625, 0.125, 0.1355], ["As", 0.875, 0.375, 0.1355], ["As", 0.625, 0.625, 0.1355], ["As", 0.875, 0.875, 0.1355], ["Ga", 0.0063, 0.9966, 0.0902], ["Ga", 0.2519, 0.2486, 0.0875], ["Ga", 0.0037, 0.5008, 0.0871], ["Ga", 0.2477, 0.7497, 0.0885], ["Ga", 0.5029, 0.0029, 0.0902], ["Ga", 0.7547, 0.2461, 0.0911], ["Ga", 0.4991, 0.5049, 0.092], ["Ga", 0.7513, 0.7465, 0.0886], ["As", 0.1363, 0.3793, 0.0389], ["As", 0.3827, 0.1227, 0.0422], ["As", 0.1342, 0.8832, 0.0419], ["As", 0.381, 0.6272, 0.0437], ["As", 0.6336, 0.3835, 0.0518], ["As", 0.8816, 0.1205, 0.0454], ["As", 0.6341, 0.8848, 0.0451], ["As", 0.875, 0.622, 0.0401], ["Ga", 0.0209, 0.229, 0.0007], ["Ga", 0.2701, 0.9988, 0.9911], ["Ga", 0.986, 0.7748, 0.0014], ["Ga", 0.3063, 0.4693, 0.9962], ["Ga", 0.514, 0.2628, 0.007], ["Ga", 0.7841, 0.9757, 0.9972], ["Ga", 0.4845, 0.7841, 0.0041], ["Ga", 0.757, 0.4766, 0.9974], ["O", 0.2809, 0.238, 0.6083], ["Nb", 0.0822, 0.6859, 0.8245], ["Y", 0.8112, 0.6064, 0.6285], ["O", 0.2709, 0.2619, 0.507], ["O", 0.5825, 0.7332, 0.9617], ["O", 0.8779, 0.2738, 0.7191], ["O", 0.081, 0.05, 0.5888], ["O", 0.2774, 0.2312, 0.8956], ["O", 0.1975, 0.6797, 0.4968], ["O", 0.6603, 0.4034, 0.7412], ["O", 0.1454, 0.8243, 0.6713], ["O", 0.0754, 0.7112, 0.9574], ["O", 0.495, 0.3112, 0.8553], ["O", 0.9534, 0.5685, 0.6928], ["O", 0.8561, 0.1259, 0.8754], ["O", 0.4083, 0.4858, 0.7632], ["Y", 0.8755, 0.9181, 0.894], ["O", 0.7692, 0.2339, 0.5774], ["O", 0.3043, 0.7504, 0.5815], ["Y", 0.0701, 0.709, 0.72], ["Y", 0.0621, 0.2053, 0.7271], ["O", 0.3787, 0.7736, 0.7397], ["O", 0.0068, 0.0032, 0.5065], ["Nb", 0.9321, 0.2156, 0.8303], ["O", 0.9911, 0.6216, 0.7825], ["Y", 0.008, 0.926, 0.6399], ["Y", 0.4547, 0.166, 0.6409], ["O", 0.7462, 0.536, 0.5683], ["O", 0.0743, 0.5812, 0.8758], ["O", 0.7592, 0.9931, 0.562], ["O", 0.1269, 0.1375, 0.4635], ["Nb", 0.1165, 0.6241, 0.5432], ["O", 0.4249, 0.3728, 0.975], ["Nb", 0.3495, 0.628, 0.6166], ["O", 0.7073, 0.8053, 0.7497], ["O", 0.7745, 0.7276, 0.8897], ["Y", 0.5591, 0.7285, 0.7133], ["Nb", 0.6879, 0.907, 0.6095], ["O", 0.2589, 0.0212, 0.9314], ["O", 0.8376, 0.8094, 0.6098], ["Y", 0.5979, 0.6165, 0.5406], ["O", 0.9733, 0.5438, 0.5958], ["O", 0.8867, 0.8709, 0.9701], ["O", 0.1483, 0.1355, 0.9806], ["Y", 0.6662, 0.1065, 0.848], ["O", 0.5171, 0.664, 0.7901], ["Y", 0.3232, 0.8875, 0.6817], ["O", 0.869, 0.3641, 0.483], ["Nb", 0.7827, 0.9142, 0.7102], ["O", 0.3076, 0.2298, 0.8047], ["O", 0.7706, 0.2383, 0.8082], ["O", 0.7397, 0.9323, 0.8442], ["Y", 0.558, 0.3835, 0.9187], ["O", 0.3803, 0.2283, 0.712], ["O", 0.3886, 0.8549, 0.4874], ["O", 0.4765, 0.4708, 0.5076], ["O", 0.4557, 0.007, 0.7164], ["Y", 0.8178, 0.2146, 0.647], ["O", 0.2248, 0.5929, 0.7333], ["Nb", 0.6342, 0.6684, 0.9113], ["O", 0.6765, 0.5196, 0.9489], ["O", 0.6269, 0.2378, 0.9642], ["Y", 0.0665, 0.4707, 0.6476], ["O", 0.656, 0.589, 0.6803], ["Y", 0.8656, 0.4718, 0.7581], ["Nb", 0.3391, 0.6389, 0.7735], ["O", 0.8389, 0.3416, 0.9791], ["O", 0.5275, 0.1345, 0.7903], ["O", 0.2257, 0.522, 0.5715], ["Y", 0.4001, 0.9168, 0.5629], ["O", 0.5722, 0.5414, 0.8754], ["O", 0.2498, 0.7666, 0.8882], ["Y", 0.2989, 0.4122, 0.7078], ["O", 0.5153, 0.2373, 0.5731], ["O", 0.7241, 0.2966, 0.894], ["O", 0.2698, 0.5401, 0.944], ["O", 0.6542, 0.857, 0.6707], ["Nb", 0.1191, 0.2024, 0.619], ["O", 0.8189, 0.0112, 0.6565], ["Nb", 0.1738, 0.6498, 0.9178], ["O", 0.7616, 0.4112, 0.6448], ["Y", 0.5753, 0.4787, 0.8066], ["O", 0.7625, 0.0499, 0.9443], ["O", 0.9778, 0.307, 0.6214], ["O", 0.7435, 0.5671, 0.7992], ["Y", 0.396, 0.906, 0.899], ["O", 0.2468, 0.541, 0.654], ["O", 0.0571, 0.1008, 0.6669], ["Nb", 0.6432, 0.1445, 0.5509], ["O", 0.6813, 0.1974, 0.4971], ["Nb", 0.7923, 0.2206, 0.939], ["O", 0.4661, 0.5435, 0.5893], ["O", 0.0066, 0.8189, 0.8458], ["Nb", 0.3867, 0.1796, 0.8553], ["O", 0.072, 0.2485, 0.866], ["O", 0.5982, 0.0506, 0.6117], ["O", 0.5016, 0.076, 0.8838], ["Nb", 0.3852, 0.1128, 0.7531], ["O", 0.3117, 0.0146, 0.8434], ["O", 0.9331, 0.8503, 0.7072], ["Y", 0.888, 0.3967, 0.5565], ["O", 0.049, 0.7619, 0.5643], ["O", 0.3844, 0.8788, 0.9733], ["O", 0.4228, 0.7247, 0.6585], ["Nb", 0.1367, 0.1168, 0.5262], ["Nb", 0.6267, 0.42, 0.6804], ["O", 0.0837, 0.2522, 0.5571], ["O", 0.6196, 0.6251, 0.4714], ["Y", 0.6929, 0.2049, 0.7455], ["Y", 0.8994, 0.868, 0.5394], ["O", 0.1523, 0.3073, 0.6724], ["O", 0.5338, 0.0207, 0.5212], ["O", 0.3671, 0.9965, 0.6278], ["O", 0.6366, 0.2343, 0.6783], ["O", 0.0635, 0.0147, 0.8864], ["Y", 0.6825, 0.7568, 0.8187], ["O", 0.2658, 0.0313, 0.5362], ["O", 0.9755, 0.2021, 0.9424], ["O", 0.5431, 0.7785, 0.8774], ["O", 0.2304, 0.0434, 0.7527], ["O", 0.969, 0.3701, 0.8075], ["Y", 0.1707, 0.3782, 0.82], ["Y", 0.1457, 0.9709, 0.8151], ["O", 0.7884, 0.767, 0.5037], ["O", 0.1711, 0.7859, 0.7863], ["O", 0.2391, 0.5827, 0.8212], ["O", 0.0119, 0.1134, 0.7933], ["O", 0.7777, 0.0368, 0.7467], ["O", 0.0122, 0.5223, 0.5122], ["Y", 0.3684, 0.3688, 0.5521], ["Nb", 0.1328, 0.1364, 0.9165], ["O", 0.5859, 0.8036, 0.5812], ["O", 0.159, 0.3534, 0.7546], ["O", 0.4708, 0.4066, 0.6653]]}, "structure_after_r2scan": {"lattice_angstrom": [[11.336, 0.0, 0.0], [0.0, 11.336, 0.0], [0.0, 0.0, 31.367]], "sites_fractional": [["Ga", 0.0139, 0.0169, 0.4441], ["Ga", 0.2427, 0.2405, 0.447], ["Ga", 0.9648, 0.4742, 0.4599], ["Ga", 0.2749, 0.7671, 0.4537], ["Ga", 0.481, 0.9703, 0.4651], ["Ga", 0.7595, 0.2676, 0.4547], ["Ga", 0.511, 0.5121, 0.4526], ["Ga", 0.7278, 0.7237, 0.4492], ["As", 0.1195, 0.3835, 0.4105], ["As", 0.3849, 0.1162, 0.4112], ["As", 0.1294, 0.8702, 0.4072], ["As", 0.3747, 0.6245, 0.4075], ["As", 0.6237, 0.3748, 0.408], ["As", 0.8659, 0.1283, 0.4071], ["As", 0.6185, 0.8759, 0.4109], ["As", 0.8731, 0.6143, 0.4082], ["Ga", 0.0002, 0.2522, 0.3629], ["Ga", 0.2529, 0.0013, 0.3626], ["Ga", 0.9989, 0.745, 0.363], ["Ga", 0.2473, 0.5017, 0.3626], ["Ga", 0.5003, 0.2463, 0.3631], ["Ga", 0.7438, 0.997, 0.3629], ["Ga", 0.4998, 0.7512, 0.3626], ["Ga", 0.7484, 0.4968, 0.3613], ["As", 0.125, 0.125, 0.3162], ["As", 0.375, 0.375, 0.3162], ["As", 0.125, 0.625, 0.3162], ["As", 0.375, 0.875, 0.3162], ["As", 0.625, 0.125, 0.3162], ["As", 0.875, 0.375, 0.3162], ["As", 0.625, 0.625, 0.3162], ["As", 0.875, 0.875, 0.3162], ["Ga", 0.0, 0.0, 0.2711], ["Ga", 0.25, 0.25, 0.2711], ["Ga", 0.0, 0.5, 0.2711], ["Ga", 0.25, 0.75, 0.2711], ["Ga", 0.5, 0.0, 0.2711], ["Ga", 0.75, 0.25, 0.2711], ["Ga", 0.5, 0.5, 0.2711], ["Ga", 0.75, 0.75, 0.2711], ["As", 0.125, 0.375, 0.2259], ["As", 0.375, 0.125, 0.2259], ["As", 0.125, 0.875, 0.2259], ["As", 0.375, 0.625, 0.2259], ["As", 0.625, 0.375, 0.2259], ["As", 0.875, 0.125, 0.2259], ["As", 0.625, 0.875, 0.2259], ["As", 0.875, 0.625, 0.2259], ["Ga", 0.0, 0.25, 0.1807], ["Ga", 0.25, 0.0, 0.1807], ["Ga", 0.0, 0.75, 0.1807], ["Ga", 0.25, 0.5, 0.1807], ["Ga", 0.5, 0.25, 0.1807], ["Ga", 0.75, 0.0, 0.1807], ["Ga", 0.5, 0.75, 0.1807], ["Ga", 0.75, 0.5, 0.1807], ["As", 0.125, 0.125, 0.1355], ["As", 0.375, 0.375, 0.1355], ["As", 0.125, 0.625, 0.1355], ["As", 0.375, 0.875, 0.1355], ["As", 0.625, 0.125, 0.1355], ["As", 0.875, 0.375, 0.1355], ["As", 0.625, 0.625, 0.1355], ["As", 0.875, 0.875, 0.1355], ["Ga", 0.0034, 0.9985, 0.0901], ["Ga", 0.2504, 0.2484, 0.0873], ["Ga", 0.001, 0.5014, 0.0867], ["Ga", 0.2454, 0.7503, 0.0882], ["Ga", 0.5003, 0.0038, 0.0897], ["Ga", 0.7521, 0.2483, 0.091], ["Ga", 0.4968, 0.5067, 0.0915], ["Ga", 0.7484, 0.7472, 0.0886], ["As", 0.1308, 0.3769, 0.0382], ["As", 0.3756, 0.1193, 0.041], ["As", 0.1272, 0.8822, 0.0416], ["As", 0.3753, 0.626, 0.0424], ["As", 0.6277, 0.3821, 0.0508], ["As", 0.8743, 0.1195, 0.0448], ["As", 0.6272, 0.8819, 0.0439], ["As", 0.8668, 0.6201, 0.0394], ["Ga", 0.0145, 0.2248, 0.0002], ["Ga", 0.2556, 0.9974, 0.9888], ["Ga", 0.976, 0.7749, 0.0016], ["Ga", 0.2975, 0.4672, 0.9954], ["Ga", 0.5055, 0.2611, 0.0066], ["Ga", 0.7756, 0.9751, 0.9966], ["Ga", 0.4732, 0.7855, 0.0024], ["Ga", 0.744, 0.4779, 0.9954], ["O", 0.2624, 0.2285, 0.6039], ["Nb", 0.0573, 0.6768, 0.826], ["Y", 0.7897, 0.6048, 0.6305], ["O", 0.2578, 0.2527, 0.5056], ["O", 0.563, 0.7416, 0.9563], ["O", 0.8978, 0.3112, 0.7086], ["O", 0.0698, 0.0406, 0.5878], ["O", 0.2556, 0.2247, 0.8941], ["O", 0.1835, 0.6862, 0.4929], ["O", 0.6379, 0.3856, 0.7417], ["O", 0.1181, 0.8195, 0.6718], ["O", 0.0658, 0.7045, 0.9589], ["O", 0.481, 0.2916, 0.8556], ["O", 0.916, 0.5747, 0.6972], ["O", 0.8361, 0.1264, 0.876], ["O", 0.3847, 0.4807, 0.7598], ["Y", 0.8554, 0.9157, 0.8938], ["O", 0.7504, 0.2213, 0.5811], ["O", 0.281, 0.7377, 0.5793], ["Y", 0.0424, 0.7084, 0.7216], ["Y", 0.0448, 0.1912, 0.7259], ["O", 0.3417, 0.7608, 0.7357], ["O", 0.0024, 0.004, 0.504], ["Nb", 0.9069, 0.2061, 0.8278], ["O", 0.9673, 0.612, 0.7841], ["Y", 0.9853, 0.9169, 0.637], ["Y", 0.4367, 0.1634, 0.6367], ["O", 0.7294, 0.5325, 0.5696], ["O", 0.0514, 0.576, 0.8773], ["O", 0.7431, 0.9848, 0.5576], ["O", 0.1232, 0.1319, 0.46], ["Nb", 0.1156, 0.6312, 0.5415], ["O", 0.4146, 0.3691, 0.9744], ["Nb", 0.3212, 0.6128, 0.6161], ["O", 0.6697, 0.8344, 0.7489], ["O", 0.7527, 0.7257, 0.8863], ["Y", 0.531, 0.7286, 0.7131], ["Nb", 0.6743, 0.8993, 0.6044], ["O", 0.2372, 0.012, 0.9279], ["O", 0.821, 0.7991, 0.6054], ["Y", 0.5755, 0.604, 0.5426], ["O", 0.9481, 0.5275, 0.6061], ["O", 0.8776, 0.8699, 0.969], ["O", 0.1377, 0.1299, 0.9786], ["Y", 0.643, 0.1092, 0.8529], ["O", 0.488, 0.665, 0.7858], ["Y", 0.2965, 0.8795, 0.6794], ["O", 0.8617, 0.3647, 0.4847], ["Nb", 0.7552, 0.9177, 0.7048], ["O", 0.2838, 0.2215, 0.8046], ["O", 0.7448, 0.2123, 0.8035], ["O", 0.7178, 0.9363, 0.8444], ["Y", 0.5415, 0.3805, 0.9173], ["O", 0.371, 0.2103, 0.7165], ["O", 0.3821, 0.8506, 0.4855], ["O", 0.4621, 0.4671, 0.5063], ["O", 0.4279, 0.9818, 0.7227], ["Y", 0.8068, 0.2024, 0.6524], ["O", 0.1924, 0.5795, 0.7306], ["Nb", 0.6152, 0.6639, 0.9086], ["O", 0.6572, 0.5218, 0.9474], ["O", 0.6146, 0.236, 0.962], ["Y", 0.0205, 0.4418, 0.6608], ["O", 0.6239, 0.5776, 0.684], ["Y", 0.8422, 0.4687, 0.7553], ["Nb", 0.3065, 0.6297, 0.7702], ["O", 0.8267, 0.3467, 0.9748], ["O", 0.4968, 0.1155, 0.7944], ["O", 0.2181, 0.5172, 0.5664], ["Y", 0.3901, 0.9095, 0.5629], ["O", 0.5516, 0.5348, 0.8729], ["O", 0.2265, 0.7579, 0.8857], ["Y", 0.2798, 0.3966, 0.7057], ["O", 0.4998, 0.2347, 0.572], ["O", 0.7089, 0.297, 0.8919], ["O", 0.2598, 0.5338, 0.9422], ["O", 0.638, 0.8409, 0.6664], ["Nb", 0.0993, 0.1932, 0.6162], ["O", 0.7914, 0.9967, 0.6471], ["Nb", 0.1575, 0.6413, 0.918], ["O", 0.7372, 0.4039, 0.6456], ["Y", 0.5525, 0.4868, 0.803], ["O", 0.7506, 0.0498, 0.944], ["O", 0.9585, 0.2952, 0.6191], ["O", 0.7142, 0.5771, 0.7935], ["Y", 0.377, 0.8931, 0.898], ["O", 0.2165, 0.5203, 0.6507], ["O", 0.011, 0.0972, 0.6639], ["Nb", 0.6298, 0.1408, 0.5506], ["O", 0.6727, 0.1984, 0.4978], ["Nb", 0.7793, 0.2219, 0.9375], ["O", 0.4452, 0.5318, 0.5913], ["O", 0.9813, 0.8135, 0.8445], ["Nb", 0.3662, 0.1681, 0.8548], ["O", 0.0507, 0.2377, 0.8624], ["O", 0.5697, 0.034, 0.6064], ["O", 0.4744, 0.0616, 0.8845], ["Nb", 0.3532, 0.0925, 0.7566], ["O", 0.2935, 0.0046, 0.837], ["O", 0.9014, 0.8466, 0.7049], ["Y", 0.8739, 0.3957, 0.5601], ["O", 0.0373, 0.7576, 0.5664], ["O", 0.369, 0.8772, 0.9715], ["O", 0.3955, 0.7154, 0.6567], ["Nb", 0.1326, 0.114, 0.5234], ["Nb", 0.6035, 0.4085, 0.6802], ["O", 0.0683, 0.2443, 0.5551], ["O", 0.616, 0.6254, 0.4741], ["Y", 0.6287, 0.1882, 0.7476], ["Y", 0.8964, 0.8697, 0.5372], ["O", 0.1413, 0.2826, 0.671], ["O", 0.52, 0.0186, 0.5198], ["O", 0.3456, 0.9917, 0.6277], ["O", 0.6157, 0.2234, 0.6778], ["O", 0.0413, 0.0094, 0.8841], ["Y", 0.6555, 0.7649, 0.817], ["O", 0.2557, 0.021, 0.5347], ["O", 0.965, 0.2007, 0.9417], ["O", 0.5213, 0.77, 0.8722], ["O", 0.1947, 0.036, 0.7503], ["O", 0.941, 0.3592, 0.805], ["Y", 0.1462, 0.3683, 0.8175], ["Y", 0.1189, 0.9609, 0.8153], ["O", 0.8114, 0.7776, 0.4932], ["O", 0.1469, 0.7749, 0.786], ["O", 0.2103, 0.5696, 0.8187], ["O", 0.9832, 0.1002, 0.7915], ["O", 0.7648, 0.0692, 0.7262], ["O", 0.0024, 0.5275, 0.5153], ["Y", 0.3517, 0.3634, 0.551], ["Nb", 0.114, 0.13, 0.9146], ["O", 0.5702, 0.7914, 0.577], ["O", 0.1392, 0.3427, 0.752], ["O", 0.4481, 0.3851, 0.6632]]}, "definitions": "The barrier for holes is the channel's valence edge less the insulator's, and that for electrons is the insulator's conduction edge less the channel's. By our own rule, the glass's valence edge passes over one filled level for every 20 anions, which in oxides usually puts it 0.2 to 0.7 eV under the highest, and with nitrogen can put it further. Its conduction edge passes over up to as many empty levels that are spread over fewer than ten atoms.", "run_times": ["r²SCAN and HSE06 on the channel's crystal in our DFT code (8 atoms): 46 s on 16 vCPUs (Intel Xeon).", "melt, quench and vibrations of the glass with PET-MAD, 6 runs (99 atoms): 999 to 1,893 s each on 4 vCPUs (AMD EPYC, Intel Xeon).", "r²SCAN relaxation of the glass in our DFT code, 6 runs (99 atoms): 93 to 601 s each on 16 vCPUs (AMD EPYC, Intel Xeon).", "levels of the glass in our DFT code, once with HSE06 and twice with dielectric-dependent PBE0, 6 runs (99 atoms): 321 to 788 s each on 16 vCPUs (AMD EPYC, Intel Xeon).", "melt and quench of the insulator on the channel with PET-MAD, 10 runs (222 atoms): 497 to 1,052 s each on 16 vCPUs (AMD EPYC, Intel Xeon).", "r²SCAN relaxation of the stack in our DFT code, 10 runs (222 atoms): 207 to 585 s each on 16 vCPUs (AMD EPYC, Intel Xeon)."]}